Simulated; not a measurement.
{"series": "Binding of C₃H₄N₂, to give Cd(II) with n × pyrazole, at a net charge of +2", "what_changes": "the number of ligands, n", "about": "These values are gathered from the members' own records, and the series may have further members that aren't given here. A pair of members is compared in the methods that have both. The methods disagree on it if two put it in opposite orders, each by more than any stated margin, and it's otherwise too close to tell if one is within that margin. Signs are counted likewise. A percentage is null where the mean size is within the margin. Agreement between methods doesn't show that they're right.", "quantities": [{"quantity": "log₁₀ K of binding, with 12 outer waters", "methods_and_checks": ["Single points in def2-TZVPD and SMD water, with any CCSD(T) in a local approximation (DLPNO) and near its basis limit, on B3LYP-D4's structures and vibrations of the lowest forms that a learned potential proposed, at 25 °C. Any CCSD(T) has ωB97M-V's outer waters. All methods share their arrangements, which scatter by about 6 kJ/mol a solute, so small differences between members may be chance. Against 553 binding constants that were measured, or follow from measured constants, ωB97M-V's values with 12 outer waters were 2.5 powers of ten off on average (50% of their mean size), with a mean error of +1.8. The other methods' average misses were: PBE0-D3(BJ) 3.3, r²SCAN-D4 2.9, CCSD(T) 2.5 (on 131). Between like-charged cases that differ only in the ion or the ligand, the 2741 changes were off by 67% of their measured mean size, and 92% of the 1754 of a power of ten or more had the right sign. Within one oxidation state, the 2708 changes were off by 67% of their measured mean size, and 92% of the 1736 of a power of ten or more had the right sign. The check of ωB97M-V, whose marks were 2 powers of ten, 50% and 85%, was missed."], "members": [{"member": "n = 1", "note": "[Cd(H₂O)₇]²⁺ + C₃H₄N₂ ⇌ [Cd(C₃H₄N₂)(H₂O)₅]²⁺ + 2 H₂O.", "ωB97M-V": 3.2, "PBE0-D3(BJ)": 5.5, "r²SCAN-D4": 3.4, "CCSD(T)": 4.1}, {"member": "n = 2", "note": "[Cd(C₃H₄N₂)(H₂O)₅]²⁺ + C₃H₄N₂ ⇌ [Cd(C₃H₄N₂)₂(H₂O)₄]²⁺ + H₂O.", "ωB97M-V": 2.8, "PBE0-D3(BJ)": 2.8, "r²SCAN-D4": 2.4}], "agreement": {"margin": 0.5, "all methods": {"on_each_member's_sign": {"agree": 2, "disagree": 0}, "on_each_pair's_order": {"agree": 0, "disagree": 0, "too_close_to_tell": 1}}, "PBE0-D3(BJ) against ωB97M-V": {"on_each_member's_sign": {"agree": 2, "disagree": 0}, "on_each_pair's_order": {"agree": 0, "disagree": 0, "too_close_to_tell": 1}, "mean_difference": 1.15, "mean_absolute_difference_as_percent_of_the_mean_size": 38.3, "mean_absolute_difference_in_changes_between_members_as_percent_of_their_mean_size": null}, "r²SCAN-D4 against ωB97M-V": {"on_each_member's_sign": {"agree": 2, "disagree": 0}, "on_each_pair's_order": {"agree": 0, "disagree": 0, "too_close_to_tell": 1}, "mean_difference": -0.1, "mean_absolute_difference_as_percent_of_the_mean_size": 10.0, "mean_absolute_difference_in_changes_between_members_as_percent_of_their_mean_size": null}}}, {"quantity": "log₁₀ K of binding, with no outer waters", "methods_and_checks": ["Single points in def2-TZVPD and SMD water, with any CCSD(T) in a local approximation (DLPNO) and near its basis limit, on B3LYP-D4's structures and vibrations of the lowest forms that a learned potential proposed, at 25 °C. Each species' form was chosen by ωB97M-V, allowing for outer waters, and so needn't be its lowest without them, or in another method. Against 553 binding constants that were measured, or follow from measured constants, ωB97M-V's values with no outer waters were 9.3 powers of ten off on average (185% of their mean size), with a mean error of +9.3. The other methods' average misses were: PBE0-D3(BJ) 10.0, r²SCAN-D4 10.1, LC-ωPBE-D3(BJ) 10.4, CCSD(T) 9.1 (on 188). Between like-charged cases that differ only in the ion or the ligand, the 2741 changes were off by 121% of their measured mean size, and 93% of the 1754 of a power of ten or more had the right sign. Within one oxidation state, the 2708 changes were off by 120% of their measured mean size, and 93% of the 1736 of a power of ten or more had the right sign. The check of ωB97M-V, whose marks were 2 powers of ten, 50% and 85%, was missed."], "members": [{"member": "n = 1", "note": "[Cd(H₂O)₇]²⁺ + C₃H₄N₂ ⇌ [Cd(C₃H₄N₂)(H₂O)₅]²⁺ + 2 H₂O.", "ωB97M-V": 2.3, "PBE0-D3(BJ)": 3.8, "r²SCAN-D4": 1.6, "LC-ωPBE-D3(BJ)": 4.4, "CCSD(T)": 3.2}, {"member": "n = 2", "note": "[Cd(C₃H₄N₂)(H₂O)₅]²⁺ + C₃H₄N₂ ⇌ [Cd(C₃H₄N₂)₂(H₂O)₄]²⁺ + H₂O.", "ωB97M-V": 1.7, "PBE0-D3(BJ)": 2.1, "r²SCAN-D4": 1.4, "LC-ωPBE-D3(BJ)": 2.5}], "agreement": {"margin": 0.5, "all methods": {"on_each_member's_sign": {"agree": 2, "disagree": 0}, "on_each_pair's_order": {"agree": 0, "disagree": 0, "too_close_to_tell": 1}}, "PBE0-D3(BJ) against ωB97M-V": {"on_each_member's_sign": {"agree": 2, "disagree": 0}, "on_each_pair's_order": {"agree": 1, "disagree": 0}, "mean_difference": 0.95, "mean_absolute_difference_as_percent_of_the_mean_size": 47.5, "mean_absolute_difference_in_changes_between_members_as_percent_of_their_mean_size": 183.3}, "r²SCAN-D4 against ωB97M-V": {"on_each_member's_sign": {"agree": 2, "disagree": 0}, "on_each_pair's_order": {"agree": 0, "disagree": 0, "too_close_to_tell": 1}, "mean_difference": -0.5, "mean_absolute_difference_as_percent_of_the_mean_size": 25.0, "mean_absolute_difference_in_changes_between_members_as_percent_of_their_mean_size": 66.7}, "LC-ωPBE-D3(BJ) against ωB97M-V": {"on_each_member's_sign": {"agree": 2, "disagree": 0}, "on_each_pair's_order": {"agree": 1, "disagree": 0}, "mean_difference": 1.45, "mean_absolute_difference_as_percent_of_the_mean_size": 72.5, "mean_absolute_difference_in_changes_between_members_as_percent_of_their_mean_size": 216.7}}}, {"quantity": "the product's shortest bond from the centre to that ligand, in Å", "methods_and_checks": ["B3LYP-D4 in C-PCM water, with no outer waters. Each species' form was chosen by ωB97M-V, allowing for outer waters, and so needn't be its lowest without them, or in another method."], "members": [{"member": "n = 1", "note": "In [Cd(C₃H₄N₂)(H₂O)₅]²⁺.", "B3LYP-D4": 2.259}, {"member": "n = 2", "note": "In [Cd(C₃H₄N₂)₂(H₂O)₄]²⁺.", "B3LYP-D4": 2.27}]}]}